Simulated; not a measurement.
{"formula": "Mg2Rh4GaSn", "space_group": "P4/mmm", "property": "phonon-limited electrical resistivity", "method": {"name": "Harmonic phonons and their coupling to the electrons by linear response in PBEsol, with spin–orbit coupling, and then the Boltzmann equation, whose result our own script scales to the converged plasma energy", "program": "dft", "known_error": "In our tests on 16 heavy metals it gave 0.6 to 1.3 times the measured resistivities, and typically 0.85 times."}, "notes": ["The mesh of phonons stands for a supercell 12 Å wide. The electrons' smearing of 0.4 eV, with which the phonons were calculated, can hide a weak charge-density wave. For the sums over the Fermi surface, the phonons and their coupling were interpolated onto a much denser mesh.", "The resistivity that is given without an axis is the inverse of the conductivity's mean over directions, the mean free path is a mean too, and the plasma energy a root mean square.", "In our tests on 19 superconductors, which were without spin–orbit coupling, λ in PBEsol missed the value inferred from experiment by a factor of 1.4 on average.", "It's in PBEsol since we don't run r²SCAN's linear response with spin–orbit coupling."], "caution": "Some of these results are doubtful; see the notes after them.", "structure": {"cell": {"a": 4.361, "c": 6.174}, "sites": [["Mg", "1a", 0, 0, 0], ["Mg", "1d", 0.5, 0.5, 0.5], ["Rh", "4i", 0, 0.5, 0.2578], ["Ga", "1b", 0, 0, 0.5], ["Sn", "1c", 0.5, 0.5, 0]], "relaxed_in": "r²SCAN", "starting_structure": "a calculated one from the Open Quantum Materials Database"}, "values": {"resistivity_300K_microohm_cm": 4.2, "resistivity_by_axis_300K_microohm_cm": {"a": 4.2, "c": 4.3}, "resistivity_rise_300K_percent_per_K": 0.37, "resistivity_77K_microohm_cm": 0.63, "resistivity_of_8nm_wire_along_best_of_three_axes_300K_microohm_cm": 33, "current_weighted_mean_free_path_300K_nm": 56, "drude_lifetime_300K_fs": 60, "electronic_thermal_conductivity_by_wiedemann_franz_300K_W_per_m_K": 170, "plasma_energy_eV": 4.4, "plasma_energy_by_axis_eV": {"a": 4.4, "c": 4.3}, "root_mean_square_fermi_speed_1e6_m_per_s": 0.71, "states_of_both_spins_at_fermi_level_per_eV_per_atom": 0.21, "electron_phonon_coupling_lambda": 0.06, "transport_electron_phonon_coupling": 0.08, "phonon_energy_below_which_half_of_the_transport_coupling_lies_meV": 17, "phonon_energy_below_which_half_of_the_resistivity_at_77K_lies_meV": 16}, "ground_state": {"method": "r²SCAN", "program": "dft", "energy_above_hull_meV_per_atom": 0, "magnetic_order": "none"}, "notes_on_the_results": {"notes": ["The values aren't for the structure given, but for the one to which it relaxes again in PBEsol without spin–orbit coupling, where its volume is 0.9% smaller.", "In μΩ cm, the resistivity is 1207 times the transport coupling, λ_tr, over the square of the plasma energy in eV, times 0.95 for how fully 300 K excites the phonons, and times 0.90 for the rest: the current favours the states that scatter least, and the bands change within kT of the Fermi level. The rise with temperature and the value at 77 K are by Ziman's formula, which at 77 K lay 10 to 80% above the full Boltzmann equation in our tests.", "The wire is a square one along a, the best of three directions at right angles, whose walls scatter every electron diffusely. Wires in other directions may differ: in our two tests on cubic metals, they gave up to 7% more in NiAl, and about twice as much in ReO₃.", "The mean free path isn't scaled to the converged plasma energy, and its convergence with the mesh for the Fermi surface wasn't checked. With an eighth of the points on the mesh for the Fermi surface, the resistivity comes out within 1%, and the wire's differs by under 1%. The density of states on the mesh for the Fermi surface is 7% above the converged one, so λ is probably about as much too high. The figure that is given for the states at the Fermi level is the converged one, and not the mesh's. There were 2 runs, in which the phonons' mesh, the k-points and the Fermi surface's mesh stood for supercells of the following widths. At 12, 37 and 98 Å, the Fermi surface wasn't well resolved, and λ was 0.061. The run at 12, 37 and 148 Å gave this result. The phonons' own mesh wasn't refined. At q = (0.5, 0, 0), q = (0.5, 0, 0.5), q = (0.5, 0.5, 0) and q = (0.5, 0.5, 0.5) in the reciprocal axes of the cell that is given, where a distortion would double the primitive cell, the phonons are merely interpolated, so an instability there could be missed."]}, "run_times": {"this_property": ["PBEsol single point, 2 runs (8 atoms): 6 s (72 k-points) and 17 s (720 k-points) on 4 vCPUs (Intel Xeon).", "PBEsol relaxation (8 atoms, 360 k-points, 6 steps): 19 s on 4 vCPUs (Intel Xeon).", "PBEsol+SOC DFPT electron–phonon coupling with its ground state, Boltzmann resistivity and Eliashberg equations, 2 runs (8 atoms, 486 k-points, 18-point q-mesh): 47 min (9,216-point fine k- and q-mesh) and 48 min (31,104-point fine k- and q-mesh) on 60 vCPUs (Intel Xeon).", "Together these used 94 vCPU-hours."]}}